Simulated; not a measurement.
{"material": "rock-salt SrO, stress-free", "wanted": "its energy against competing phases", "series": ["rock-salt MO, stress-free: M changes"], "method": "Plane-wave PAW DFT in VASP 6.6.1 (a patched build, r10), at 0 K and without spin, in a neutral periodic cell, Sr₈O₈. It has a cutoff of 600 eV, mostly the GW potentials, a correction for Pulay stress, and 32 k-points, moved a quarter of a step off Γ. The learned potential PET-MAD searched for distortions from 34 shaken starts, and PBEsol relaxed its lowest minimum. Each functional relaxed the atoms and the lattice itself, and went on downhill wherever a vibration at Γ was unstable, alone or with a strain, whose stiffness was taken from the learned potential. So only distortions with this cell's period were tried. Each other phase has its own search and relaxations, in a cell and on a k-mesh of its own. The wurtzite cell had no test of its vibrations in DFT. HSE06's energies are for the r²SCAN+rVV10 structures, as PBEsol's on a fine k-mesh plus the hybrid's change from it on a coarse one.", "definitions": "A formula unit is that of the undoped host, SrO, with its share of any added or missing atoms. Energies have no zero-point or thermal part, and no surfaces. A cell's framework is the bonds of the cations on Sr's sites, up to 1.3 times each one's mean length. The cell counts as its phase while it keeps most of the ideal framework's bonds, gains few others, and keeps roughly its shape, so it may be tilted, distorted, or rebuilt around a dopant. Coordinations are Hoppe's effective ones. Wurtzite includes its flattened form, in which each atom has five bonds.", "known_errors": ["Against measurements, where the first method is judged by marks that were set beforehand.", "Whether (Be,Mg)O films grow as rock salt or as wurtzite, in r²SCAN+rVV10, PBEsol, the LDA and HSE06: it's right in 2, 2, 2 and 2 of 2 (mark 100%). That passes.", "In four cases, finer k-meshes moved these energies by up to 1.5 meV per formula unit (6% of that difference), and HSE06's by up to 4 meV (1% of that one).", "The learned potential slightly favours polar forms. Of the first 135 cells that were searched again from another seed, two ended lower, by 1 and 4 meV per formula unit. "], "the wurtzite phase's energy over the rock-salt one's, in meV per formula unit": {"r²SCAN+rVV10": 214.8, "PBEsol": 147.6, "LDA": 186.8, "HSE06": 126.9, "methods_agree_on_the_sign": "yes"}, "each_phase_in_r²SCAN+rVV10": {"rock-salt": {"space_group": "Fm-3m", "a_b_c_A": [5.142, 5.142, 5.142], "volume_per_formula_unit_A3": 33.99, "mean_bond_A_and_coordination": {"Sr": [2.571, 6.0]}, "framework's_bonds": {"ideal": 48, "lost": 0, "new": 0}, "largest_shift_from_an_ideal_site_A": 0.0, "HSE06_gap_eV": 4.81}, "wurtzite": {"space_group": "P6_3/mmc", "a_b_c_A": [4.256, 4.256, 5.13], "volume_per_formula_unit_A3": 40.24, "mean_bond_A_and_coordination": {"Sr": [2.494, 4.9]}, "framework's_bonds": {"ideal": 16, "lost": 0, "new": 4}, "largest_shift_from_an_ideal_site_A": 0.59, "HSE06_gap_eV": 4.05}}, "run_times": ["a search with the learned potential PET-MAD, 2 runs (8 to 16 atoms): 30 to 47 s each on 16 vCPUs (AMD EPYC, Intel Xeon).", "PBEsol permittivity and Born charges by perturbation theory in Quantum ESPRESSO (16 atoms): 1,341 s on 16 vCPUs (Intel Xeon).", "PBEsol forces on displaced atoms in Quantum ESPRESSO, 3 runs (16 atoms): 475 to 554 s each on 16 vCPUs (AMD EPYC, Intel Xeon)."]}